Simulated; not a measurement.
{"material": "amorphous SiO₂/largely crystalline HfO₂ with an oxide layer of 75% Rb and 25% Ga", "family": "dipole layers between amorphous silica and largely crystalline hafnia", "design": {"dopant": "Ga", "codopant": "Rb", "share": 75}, "added_cations_1e14_per_cm2": {"Ga": 1.81, "Rb": 5.44}, "method": "Learned potentials made this structure. NEP89 quenched the two films, and PET-MAD relaxed them, and then, with every mass set to 25 u, melted the middle of the stack at 5000 K, held it at 3200 K for 4.5 ps, cooled it to 1400 K in 9 ps and then to 100 K, and relaxed it. r²SCAN at 500 eV (PAW, Γ point, dipole correction) then relaxed it for up to 12 steps, towards 0.12 eV/Å. Atoms tagged 0 stayed where the potentials put them, and those tagged 2 moved as one body. The undoped stacks' and crystalline oxides' values were calculated beforehand in the DFT code, with the same PAW files. A threshold shift is the vacuum step of a blank, which is the same stack with a layer of HfO₂, less this stack's.", "check_against_measurements": "This method missed its check: for six elements, differences between mean shifts were 0.32 V off, where 0.25 was allowed and predicting no change gives 0.44. That supports a large change's direction, and not its size. The other quantities are unchecked. No measured shift was compared for Ga. No measured shift was compared for Rb.", "limits": "There is no silicon channel, gate metal or fixed charge, and the layer was put at the interface by hand. The potentials have no explicit long-range electrostatics. PET-MAD's energies favour large dipoles more than r²SCAN's do, so it probably exaggerates differences between layers. The slab's free faces can set its gap. The melt's height is fixed by an assumed volume for each oxide, which the added thickness mostly repeats.", "note": "This is one small glass. Its step scatters from glass to glass by 0.6 to 1.2 V, depending on the layer, so only the mean of many is a prediction. A state's shares are as the DFT code divides it among the atoms, and another division would give other shares.", "zero_of_the_shifts": "The blank only adds HfO₂ to HfO₂, which should shift nothing, yet its vacuum step lies 0.26 ± 0.05 V from that of the stack with no layer, for an unknown cause. So the zero of these shifts is unsure by about that much, and those from the blank were mostly more negative than the measured ones.", "threshold_shift_of_all_cells_V": {"mean": -1.394, "standard_error": 0.114, "cells": 125, "mean_from_the_stack_with_no_layer": -1.127}, "r2SCAN": {"vacuum_step_hafnia_less_silica_eV": -1.21, "slab_gap_eV": 3.77, "highest_filled_state_shares": {"O": 0.89, "Si": 0.0, "Hf": 0.07, "Ga": 0.0, "Rb": 0.04}, "lowest_empty_state_shares": {"O": 0.39, "Si": 0.0, "Hf": 0.61, "Ga": 0.0, "Rb": 0.0}, "threshold_shift_V": -0.31, "largest_force_left_eV_per_angstrom": 0.119, "dopants": {"Ga": {"effective_coordination_number": 3.79, "oxygen_bond_angstrom": 1.851, "share_of_its_oxygens_on_Si": 0.14, "share_of_its_oxygens_on_Hf": 0.71}, "Rb": {"effective_coordination_number": 5.3, "oxygen_bond_angstrom": 2.882, "share_of_its_oxygens_on_Si": 0.68, "share_of_its_oxygens_on_Hf": 0.29}}, "Si_O_Si_bridges": 47, "oxygens_on_one_Si": 3, "O_O_bonds": 0}, "structure_from_the_learned_potentials": {"cell_angstrom": [10.5, 10.5, 29.0], "elements": "O Si O Si O O O Si O O Si Si O O Si Si O Si O Si O O O O O O Si O O Si Si O Si O O O O O O O O O Si O Si Si Si Si O O O O O O O O Si Si O O O O Si Si O O Si O O O O Si O O Hf O Hf O O O O O O O Hf Hf O Hf O O O O O O O O O O O Hf O Hf O O O Hf Hf O Hf O Hf O O O O Hf O O O O O Hf Hf Hf O Hf O Hf O O O O O Hf Hf O Hf Hf Hf O Hf O Hf O Ga O Rb Rb O O Ga O Rb Rb O O Rb Rb", "tags": "10011010111001110001011000111001110010000001100101111000100010110011111012112111111111122212211122222221211122212221212122211111222121122221112211111111111111", "positions_angstrom": [[5.653, 1.35, 12.226], [8.084, 5.656, 6.445], [2.458, 1.23, 7.641], [0.316, 1.371, 11.94], [4.006, 5.718, 9.635], [4.621, 7.228, 5.35], [2.636, 3.204, 9.645], [8.967, 0.831, 7.029], [3.939, 7.161, 12.105], [5.609, 8.168, 10.267], [3.498, 4.38, 10.447], [7.81, 8.662, 6.646], [7.625, 8.585, 8.279], [8.189, 6.732, 10.344], [2.393, 6.598, 11.981], [6.618, 9.179, 9.443], [8.011, 5.58, 8.073], [2.859, 3.557, 5.612], [8.404, 7.239, 6.118], [8.111, 6.745, 11.957], [5.014, 1.647, 7.088], [8.846, 8.07, 12.47], [9.968, 2.84, 11.932], [6.356, 9.006, 6.014], [0.539, 3.223, 7.809], [4.599, 8.04, 7.813], [5.954, 2.556, 11.163], [9.275, 4.414, 10.022], [6.535, 6.909, 12.422], [5.016, 5.669, 5.764], [3.93, 6.607, 8.24], [7.377, 9.949, 10.64], [1.238, 7.394, 9.1], [2.542, 4.978, 11.606], [9.648, 1.973, 6.08], [4.716, 5.544, 7.342], [0.742, 0.856, 10.384], [10.43, 6.488, 8.797], [6.643, 5.344, 5.68], [5.637, 10.237, 8.603], [2.336, 6.854, 7.997], [2.965, 3.714, 7.223], [6.07, 1.26, 8.235], [7.361, 3.24, 11.529], [5.337, 7.888, 11.864], [10.417, 3.417, 6.291], [4.815, 8.59, 6.284], [8.641, 9.652, 11.792], [9.85, 0.458, 8.324], [9.638, 9.251, 10.484], [7.609, 10.091, 13.074], [1.571, 1.49, 12.869], [1.772, 7.276, 10.618], [3.967, 4.629, 5.017], [7.546, 1.38, 7.587], [0.984, 8.976, 8.889], [6.11, 0.068, 13.205], [3.644, 0.997, 6.499], [3.87, 9.921, 6.069], [9.304, 4.615, 6.06], [4.738, 3.632, 11.194], [1.226, 3.705, 5.308], [9.024, 5.839, 9.288], [8.838, 3.897, 11.489], [8.76, 9.914, 6.241], [3.258, 1.998, 5.252], [0.03, 10.138, 9.525], [5.167, 9.312, 12.664], [5.964, 2.095, 9.604], [8.704, 5.272, 12.452], [9.718, 0.278, 12.385], [2.073, 2.758, 8.176], [8.652, 1.323, 15.65], [3.219, 9.116, 22.161], [8.594, 3.739, 18.672], [8.504, 7.828, 20.315], [1.466, 8.002, 22.447], [10.147, 7.628, 18.197], [1.484, 7.399, 20.19], [3.26, 2.404, 18.212], [2.801, 4.933, 18.686], [0.059, 4.745, 19.065], [4.907, 2.501, 20.316], [1.023, 3.031, 16.398], [3.218, 1.107, 19.842], [3.356, 6.497, 19.799], [4.953, 7.856, 20.35], [10.217, 0.089, 23.55], [8.466, 4.186, 23.976], [4.964, 4.186, 23.983], [3.308, 10.279, 18.24], [8.468, 1.381, 23.925], [1.469, 9.44, 23.973], [3.449, 7.755, 18.29], [5.187, 5.396, 19.603], [1.477, 2.462, 20.214], [10.216, 9.116, 22.16], [8.465, 9.438, 23.975], [4.966, 6.629, 23.926], [3.218, 5.336, 23.552], [10.214, 1.339, 21.965], [3.219, 0.086, 23.552], [1.464, 6.63, 23.918], [8.46, 2.469, 20.357], [1.462, 1.382, 23.922], [10.218, 0.908, 19.845], [10.111, 6.517, 19.826], [10.314, 10.152, 18.2], [6.717, 0.087, 23.552], [3.219, 3.866, 22.161], [8.465, 2.751, 22.45], [8.804, 4.045, 16.751], [6.713, 3.867, 22.162], [3.218, 1.34, 21.97], [4.967, 9.437, 23.979], [1.458, 3.43, 18.342], [6.711, 6.59, 21.97], [5.054, 10.494, 20.134], [6.714, 9.118, 22.16], [1.511, 10.411, 20.039], [10.216, 6.589, 21.965], [8.465, 8.002, 22.449], [6.715, 5.335, 23.554], [1.572, 9.013, 18.213], [4.97, 4.599, 16.653], [8.606, 9.01, 18.262], [6.662, 7.939, 18.338], [4.993, 9.226, 18.628], [1.469, 4.188, 23.975], [3.218, 6.59, 21.968], [4.97, 1.38, 23.928], [8.196, 5.441, 19.588], [8.468, 6.628, 23.919], [4.783, 3.832, 18.325], [6.692, 6.704, 19.898], [10.218, 3.864, 22.16], [4.966, 7.999, 22.451], [1.468, 2.751, 22.448], [10.218, 5.336, 23.549], [8.314, 0.006, 19.707], [6.66, 1.316, 19.766], [6.313, 0.188, 17.84], [4.966, 2.749, 22.452], [6.715, 1.341, 21.968], [9.754, 2.494, 16.364], [8.11, 9.178, 16.393], [3.35, 0.149, 10.746], [7.121, 5.784, 15.46], [10.073, 2.263, 18.342], [5.852, 0.373, 14.782], [7.223, 0.259, 16.056], [6.703, 2.927, 18.46], [1.088, 4.107, 13.832], [10.328, 9.124, 14.618], [1.769, 8.992, 16.384], [1.613, 6.773, 13.318], [3.135, 6.66, 15.651], [3.0, 0.927, 15.464]]}, "structure_after_r2SCAN": {"cell_angstrom": [10.5, 10.5, 29.0], "elements": "O Si O Si O O O Si O O Si Si O O Si Si O Si O Si O O O O O O Si O O Si Si O Si O O O O O O O O O Si O Si Si Si Si O O O O O O O O Si Si O O O O Si Si O O Si O O O O Si O O Hf O Hf O O O O O O O Hf Hf O Hf O O O O O O O O O O O Hf O Hf O O O Hf Hf O Hf O Hf O O O O Hf O O O O O Hf Hf Hf O Hf O Hf O O O O O Hf Hf O Hf Hf Hf O Hf O Hf O Ga O Rb Rb O O Ga O Rb Rb O O Rb Rb", "tags": "10011010111001110001011000111001110010000001100101111000100010110011111012112111111111122212211122222221211122212221212122211111222121122221112211111111111111", "positions_angstrom": [[5.633, 1.36, 12.17], [8.084, 5.656, 6.445], [2.458, 1.23, 7.641], [0.294, 1.38, 11.924], [4.003, 5.713, 9.627], [4.621, 7.228, 5.35], [2.636, 3.201, 9.644], [8.967, 0.831, 7.029], [3.925, 7.142, 12.091], [5.6, 8.15, 10.238], [3.486, 4.388, 10.442], [7.81, 8.662, 6.646], [7.625, 8.585, 8.279], [8.171, 6.735, 10.33], [2.368, 6.611, 11.955], [6.608, 9.174, 9.43], [8.011, 5.58, 8.073], [2.859, 3.557, 5.612], [8.404, 7.239, 6.118], [8.086, 6.751, 11.939], [5.014, 1.647, 7.088], [8.808, 8.081, 12.45], [9.95, 2.847, 11.937], [6.356, 9.006, 6.014], [0.539, 3.223, 7.809], [4.599, 8.04, 7.813], [5.934, 2.577, 11.133], [9.308, 4.437, 10.03], [6.509, 6.907, 12.396], [5.016, 5.669, 5.764], [3.93, 6.607, 8.24], [7.356, 9.953, 10.624], [1.237, 7.398, 9.086], [2.509, 4.994, 11.578], [9.648, 1.973, 6.08], [4.716, 5.544, 7.342], [0.722, 0.858, 10.376], [10.43, 6.488, 8.797], [6.643, 5.344, 5.68], [5.637, 10.237, 8.603], [2.336, 6.854, 7.997], [2.965, 3.714, 7.223], [6.07, 1.26, 8.235], [7.362, 3.238, 11.455], [5.313, 7.879, 11.83], [10.417, 3.417, 6.291], [4.815, 8.59, 6.284], [8.611, 9.663, 11.775], [9.85, 0.458, 8.324], [9.616, 9.253, 10.472], [7.564, 10.104, 13.053], [1.564, 1.493, 12.834], [1.782, 7.297, 10.594], [3.967, 4.629, 5.017], [7.546, 1.38, 7.587], [0.984, 8.976, 8.889], [6.06, 0.081, 13.152], [3.644, 0.997, 6.499], [3.87, 9.921, 6.069], [9.304, 4.615, 6.06], [4.728, 3.661, 11.205], [1.226, 3.705, 5.308], [9.024, 5.846, 9.286], [8.832, 3.907, 11.481], [8.76, 9.914, 6.241], [3.258, 1.998, 5.252], [0.021, 10.133, 9.521], [5.139, 9.31, 12.607], [5.92, 2.122, 9.577], [8.667, 5.277, 12.442], [9.684, 0.294, 12.364], [2.073, 2.758, 8.176], [8.469, 1.41, 15.552], [2.989, 9.261, 22.043], [8.37, 3.881, 18.533], [8.277, 7.969, 20.2], [1.237, 8.146, 22.329], [9.914, 7.749, 18.078], [1.253, 7.551, 20.056], [3.032, 2.545, 18.088], [2.572, 5.068, 18.598], [-0.175, 4.87, 18.97], [4.672, 2.659, 20.199], [0.813, 3.157, 16.287], [2.992, 1.263, 19.728], [3.132, 6.639, 19.682], [4.721, 8.01, 20.244], [9.987, 0.233, 23.431], [8.236, 4.331, 23.858], [4.735, 4.33, 23.865], [3.085, 10.422, 18.157], [8.239, 1.525, 23.806], [1.239, 9.585, 23.855], [3.252, 7.89, 18.184], [4.956, 5.55, 19.489], [1.244, 2.612, 20.091], [9.986, 9.261, 22.042], [8.236, 9.583, 23.857], [4.736, 6.774, 23.808], [2.988, 5.481, 23.434], [9.984, 1.484, 21.847], [2.989, 0.23, 23.434], [1.234, 6.775, 23.8], [8.238, 2.634, 20.232], [1.233, 1.526, 23.804], [9.995, 1.058, 19.735], [9.877, 6.647, 19.701], [10.094, 10.282, 18.118], [6.487, 0.231, 23.434], [2.989, 4.011, 22.043], [8.235, 2.895, 22.332], [8.588, 4.148, 16.61], [6.483, 4.012, 22.044], [2.989, 1.484, 21.852], [4.737, 9.582, 23.861], [1.234, 3.575, 18.226], [6.482, 6.735, 21.852], [4.836, 10.653, 20.034], [6.484, 9.262, 22.042], [1.29, 10.563, 19.943], [9.986, 6.733, 21.847], [8.236, 8.146, 22.331], [6.485, 5.48, 23.436], [1.359, 9.149, 18.142], [4.754, 4.77, 16.554], [8.391, 9.14, 18.192], [6.428, 8.104, 18.248], [4.77, 9.378, 18.539], [1.24, 4.333, 23.857], [2.988, 6.734, 21.85], [4.74, 1.525, 23.81], [7.956, 5.626, 19.345], [8.238, 6.772, 23.801], [4.546, 3.983, 18.214], [6.457, 6.849, 19.782], [9.988, 4.009, 22.042], [4.737, 8.144, 22.332], [1.238, 2.895, 22.33], [9.988, 5.481, 23.43], [8.084, 0.161, 19.607], [6.436, 1.473, 19.648], [6.099, 0.338, 17.739], [4.736, 2.894, 22.334], [6.485, 1.486, 21.85], [9.553, 2.608, 16.248], [7.9, 9.266, 16.32], [3.314, 0.145, 10.767], [6.949, 5.88, 15.329], [9.852, 2.395, 18.218], [5.711, 0.4, 14.701], [7.048, 0.362, 15.997], [6.47, 3.078, 18.351], [1.098, 4.156, 13.799], [10.134, 9.179, 14.626], [1.585, 9.12, 16.318], [1.56, 6.813, 13.268], [3.123, 6.954, 15.497], [2.853, 1.065, 15.364]]}, "run_times": ["melt and quench of 2 cells with the learned potential PET-MAD, 64 runs (158 atoms): 2,617 to 5,335 s each on 4 vCPUs (AMD EPYC, Intel Xeon).", "r²SCAN relaxation, 125 runs (158 atoms): 124 to 1,173 s each on 16 vCPUs (AMD EPYC, Intel Xeon).", "HSE06 single point, 4 runs (158 atoms): 615 to 832 s each on 16 vCPUs (Intel Xeon)."]}